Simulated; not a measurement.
{"title": "On amorphous HfOF₂, one Hf atom takes 1 CH₃ in exchange for the surface's halide", "sort": "ligand exchange", "process": "A model of a step in thermal atomic layer etching. Materials and reagents are varied systematically, so this pair needn't be a known or workable etch.", "surface": "amorphous HfOF₂. The reacting atom is one of the top Hf atoms, chosen for its bonds to F. As prepared it has 6 F as neighbours, of which 1 F is terminal. But the starting surface here is a rebuilt form that a search found, 0.24 eV below the prepared one in r²SCAN+rVV10, in which the Hf atom has moved 2.1 Å and has 6 F and 1 O as neighbours.", "notation": "Each energy is that of its equation's right side less the left, so it's negative where energy is released. What isn't in square brackets is a gas.", "series": [{"series": "On fluorides and fluorinated surfaces, a metal atom takes 1 CH₃ in exchange for the surface's halide", "what_changes": "the surface", "here": "amorphous HfOF₂"}, {"series": "On amorphous HfOF₂, one Hf atom takes 1 of an anionic ligand in exchange for the surface's halide", "what_changes": "the ligand", "here": "CH₃"}, {"series": "On amorphous HfOF₂, one Hf atom takes one CH₃ after another", "what_changes": "their number", "here": 1}], "method": {"slab": "The slab is the lowest of 16 melts that were quenched within about 25 ps by the learned potential PET-MAD with D3(BJ). Both its sides were relaxed in r²SCAN+rVV10 before its lowest atoms were held. For this record DFT relaxed all but the 36 held atoms of the slab's 104 (Hf₂₆O₂₆F₅₂), in a periodic cell of 11.80 by 11.80 Å at 90° (1.39 nm²) that is 32.5 Å high.", "dft": "Plane-wave PAW DFT in our DFT code, with a cutoff of 570 eV (around which the plane waves fade out), the Γ point alone, Gaussian smearing of 0.02 eV and a dipole correction. Each gas is one molecule in a box, at the same cutoff. Structures were converged on r²SCAN+rVV10's own forces, to 0.03 eV/Å unless a doubt says otherwise, by our optimiser, in which a learned potential only chooses the next point. Each energy is then a single point with a search for lower electronic states, magnetic ones included. The values in HSE06-D3(BJ), rev-vdW-DF2, RPBE and ωB97M-V are such single points on r²SCAN+rVV10's structures, and not those methods' own minima or saddles. RPBE has no dispersion term, so can put a state that dispersion binds, as it does a large adsorbed molecule, far too high.", "search": "Each changed surface was searched with the potential PET-MAD-S 1.6, learned from r²SCAN without spin, with D3(BJ) added, in 144 to 624 relaxations from random starts, short hot dynamics, ligands placed anew and hops of anions. Only forms in which every ligand is whole and bonded to the reacting atom, and no other metal atom has moved by over 1.6 Å, were counted. Those counts include a deeper search, from new starts and with more moves of anions, for the surface without its Hf atom and 4 F. The vacancy was also searched without the limit on moves, which gained 0.1 eV at most. More starts were then made from these states' forms and their relatives' (with other ligands, or more or fewer, on this slab or a like one), and most were first relaxed and ranked with a second learned potential. Such a start led DFT to the given form of [the starting surface] and [the surface with 1 CH₃ on its Hf atom and 1 F fewer]. This record's counts and times leave out that ranking, and the starts that weren't kept. Molecules' shapes and spins were searched with the learned potential OrbMol-v2. DFT relaxed the lowest one or few of each, and its own lowest is given. A lower form may exist."}, "known_errors": ["This sort missed our check against the temperatures at which chlorosilanes and TiCl₄ begin to etch fluoride powders, which tests only an order. Over 17 cases, the energy of an atom's whole removal from one flat face in r²SCAN+rVV10 put 28 of 38 like pairs (74%) in the measured order, where the mark was 75% and chance gives 50%. Those cases rest on seven slabs, and no other ligand or sort of surface was tested.", "A search with twice the effort and another seed led DFT to a form of one of the changed surfaces over 0.1 eV lower in 11 of 46 repeated cases (by up to 1.33 eV). Those repeats were made without any deeper search. On halides, slabs with 1.5 to 2.1 times the atoms changed 12 cases' energies by 0.076 eV on average (2.1% of their mean size), and by at most 0.22. VASP, on the same structures and where it found the same total moments, changed 26 cases' energies by 0.035 eV on average (1.3% of their mean size), and by at most 0.18. A finer k-mesh changed 24 cases' energies by 0.007 eV on average (0.2% of their mean size), and by at most 0.08.", "With two or more ligands on the atom, one search alone can miss a far lower form. ", "Molecules and crystals passed our check of the changes between like cases, against measured or tabulated enthalpies, which include the vibrations that these energies lack. r²SCAN+rVV10's mean errors, with their shares of the enthalpies' mean size, were 0.17 eV (5%) for 19 sublimations of halides, 0.10 eV (9%) for 13 gaseous dimers and adducts, 0.31 eV (33%) for 9 gas reactions that each exchange two to four F for Cl (half of it from InF₃ alone) and 0.33 eV (35%) for 4 reactions that form gaseous acetylacetonates. In the first two groups its values mostly lie above the enthalpies. On r²SCAN+rVV10's structures the four shares were 4, 8, 50 and 52% in HSE06-D3(BJ); 11, 10, 39 and 46% in rev-vdW-DF2; 43, 42, 41 and 53% in RPBE; 4, 5, 35 and 24% in ωB97M-V.", "Energies are electronic ones, extrapolated to no smearing, with no zero-point, thermal or entropy terms and no spin–orbit coupling. They hold for this slab and coverage, and the slab's size wasn't varied for this case.", "These are differences between minima. No barrier was calculated, nor any decomposition of the ligands, and each gas is the one written molecule, though some would condense or form larger ones."], "doubts": ["An amorphous surface has many unlike sites, and this is one site of one small model."], "values": [{"quantity": "energy to take up the last ligand from its acid", "definition": "[the starting surface] + CH₄ → [the surface with 1 CH₃ on its Hf atom and 1 F fewer] + HF", "eV": {"r²SCAN+rVV10": 2.43, "HSE06-D3(BJ)": 2.29, "rev-vdW-DF2": 2.37, "RPBE": 2.41, "ωB97M-V": 2.35}, "agreement": "The 4 methods with dispersion agree on the sign, and span 0.14 eV, or 6% of r²SCAN+rVV10's value. RPBE, without dispersion, has the same sign as r²SCAN+rVV10."}, {"quantity": "energy for the atom to leave with its ligands", "definition": "[the surface with 1 CH₃ on its Hf atom and 1 F fewer] → [the surface without its Hf atom and 4 F] + HfF₃(CH₃)", "eV": {"r²SCAN+rVV10": 3.04, "HSE06-D3(BJ)": 2.5, "rev-vdW-DF2": 2.08, "RPBE": 0.01, "ωB97M-V": 3.14}, "agreement": "The 4 methods with dispersion agree on the sign, and span 1.06 eV, or 35% of r²SCAN+rVV10's value."}, {"quantity": "energy for the atom to leave as its plain halide", "definition": "[the starting surface] → [the surface without its Hf atom and 4 F] + HfF₄", "eV": {"r²SCAN+rVV10": 3.19, "HSE06-D3(BJ)": 2.64, "rev-vdW-DF2": 2.25, "ωB97M-V": 3.29}}, {"quantity": "energy of the whole removal from this site", "definition": "[the starting surface] + CH₄ → [the surface without its Hf atom and 4 F] + HfF₃(CH₃) + HF", "eV": {"r²SCAN+rVV10": 5.47, "HSE06-D3(BJ)": 4.79, "rev-vdW-DF2": 4.45, "ωB97M-V": 5.49}}, {"quantity": "energy to take up the last ligand from another reagent", "definition": "[the starting surface] + Al(CH₃)₃ → [the surface with 1 CH₃ on its Hf atom and 1 F fewer] + AlF(CH₃)₂", "eV": {"r²SCAN+rVV10": 0.26, "HSE06-D3(BJ)": 0.25, "rev-vdW-DF2": 0.27, "RPBE": 0.35, "ωB97M-V": 0.24}, "agreement": "The 4 methods with dispersion agree on the sign, and span 0.03 eV, or 12% of r²SCAN+rVV10's value. RPBE, without dispersion, has the same sign as r²SCAN+rVV10."}, {"quantity": "energy of the whole removal from this site by that reagent", "definition": "[the starting surface] + Al(CH₃)₃ → [the surface without its Hf atom and 4 F] + HfF₃(CH₃) + AlF(CH₃)₂", "eV": {"r²SCAN+rVV10": 3.3, "HSE06-D3(BJ)": 2.75, "rev-vdW-DF2": 2.35, "ωB97M-V": 3.38}}], "states": {"about": "All of these are r²SCAN+rVV10's, unless a key names another method. An atom's number is its place in the cell, and a bonded neighbour is any atom within about 1.3 times the sum of the covalent radii. A slab's gap and edges are those of the whole thin slab at its k-points, surface states and underside included, so they aren't the material's own. Where a molecule has no bound empty level, its LUMO is a state of its box. The dipole is the whole cell's, and is positive where its positive end is on top. Numbers differ from state to state. Positions are those of the reacting atom, its ligands and their bonded neighbours, or of the atoms around a vacancy, with the vacuum along +z.", "each": [{"state": "the starting surface", "formula": "Hf₂₆O₂₆F₅₂", "other_starts_relaxed_by_dft_lie_higher_by_eV": [0.24], "bonded_neighbours_Å": {"Hf59": "F48 1.88, F13 2.02, F25 2.12, F28 2.12, F46 2.13, F42 2.18, O89 2.20"}, "bonds_that_tie_it_to_the_surface_Å": {"Hf59": [2.02, 2.12, 2.12, 2.13, 2.18, 2.2]}, "bader_charges_e": {"Hf59": 2.86}, "gap_eV": {"r²SCAN+rVV10": 4.99, "HSE06-D3(BJ)": 6.2}, "band_edges_from_the_vacuum_eV": {"r²SCAN+rVV10": {"highest_filled": -8.75, "lowest_empty": -3.75}, "HSE06-D3(BJ)": {"highest_filled": -9.54, "lowest_empty": -3.34}}, "dipole_e_Å": -0.16, "positions_Å": "F13 4.50 -0.51 15.27; F25 7.27 -3.07 15.65; F28 6.74 0.88 15.06; F42 4.94 -2.58 16.37; F46 8.11 -1.32 14.35; F48 6.92 -0.79 17.37; Hf59 6.40 -1.14 15.60; O89 5.67 -2.30 13.86"}, {"state": "the surface with 1 CH₃ on its Hf atom and 1 F fewer", "formula": "Hf₂₆CH₃O₂₆F₅₁", "other_starts_relaxed_by_dft_lie_higher_by_eV": [0.21, 0.46, 0.54, 0.83], "bonded_neighbours_Å": {"Hf58": "F13 2.01, F28 2.10, F45 2.12, F25 2.14, F47 2.23, C104 2.17, O88 2.25"}, "bonds_that_tie_it_to_the_surface_Å": {"Hf58": [2.01, 2.1, 2.12, 2.14, 2.23, 2.25]}, "ligands'_bonds_to_metal_atoms_Å": ["CH₃: C104–Hf58 2.17"], "rise_from_its_starting_place_Å": -0.02, "bader_charges_e": {"Hf58": 2.72, "C104": -0.55, "sum over the ligands": -0.51}, "gap_eV": {"r²SCAN+rVV10": 3.76, "HSE06-D3(BJ)": 4.82}, "band_edges_from_the_vacuum_eV": {"r²SCAN+rVV10": {"highest_filled": -7.23, "lowest_empty": -3.47}, "HSE06-D3(BJ)": {"highest_filled": -7.88, "lowest_empty": -3.06}}, "dipole_e_Å": 0.06, "positions_Å": "F13 4.51 -0.50 15.27; F25 7.29 -3.04 15.64; F28 6.77 0.92 15.09; F45 8.10 -1.31 14.31; F47 4.94 -2.57 16.36; Hf58 6.41 -1.10 15.58; O88 5.66 -2.33 13.86; C104 7.01 -0.82 17.65; H105 6.43 -0.02 18.12; H106 6.91 -1.71 18.27; H107 8.06 -0.52 17.67"}, {"state": "CH₄", "formula": "CH₄", "bonded_neighbours_Å": {"H1": "C2 1.09"}, "bader_charges_e": {"H1": -0.01, "C2": 0.02}}, {"state": "HF", "formula": "HF", "bonded_neighbours_Å": {"H1": "F2 0.92"}, "bader_charges_e": {"H1": 0.72, "F2": -0.72}}, {"state": "the surface without its Hf atom and 4 F", "formula": "Hf₂₅O₂₆F₄₈", "other_starts_relaxed_by_dft_lie_higher_by_eV": [0.02, 0.18, 0.25, 0.31], "bonded_neighbours_Å": {"O84": "Hf52 2.00, Hf49 2.10, Hf50 2.25", "F23": "Hf49 1.91", "Hf52": "F45 1.90, F11 2.25, O84 2.00, O91 2.01, O81 2.18, O86 2.30", "F26": "Hf61 1.88", "Hf49": "F23 1.91, F5 2.12, O99 2.01, O85 2.07, O84 2.10, O98 2.19", "Hf61": "F26 1.88, F47 2.04, F34 2.06, F6 2.07, F33 2.09, F9 2.13, F17 2.20", "F44": "Hf70 1.89", "Hf54": "O81 2.01, O96 2.01, O99 2.02, O94 2.08, F24 2.04, F36 2.16"}, "gap_eV": {"r²SCAN+rVV10": 5.14, "HSE06-D3(BJ)": 6.32}, "dipole_e_Å": -0.27, "positions_Å": "F23 4.69 -2.60 16.43; F26 7.35 1.70 15.04; F44 -0.54 -2.48 16.90; Hf49 3.75 -2.59 14.77; Hf52 7.45 -3.10 13.52; Hf54 4.78 -5.40 12.50; Hf61 6.44 1.83 13.40; O84 5.61 -2.37 13.82"}, {"state": "HfF₃(CH₃)", "formula": "HfCH₃F₃", "bonded_neighbours_Å": {"Hf1": "F2 1.89, F3 1.89, F4 1.89, C5 2.18"}, "bader_charges_e": {"Hf1": 2.62, "F2": -0.7, "F3": -0.7, "F4": -0.7, "C5": -0.54}, "homo_lumo_gap_eV": {"r²SCAN+rVV10": 6.2, "HSE06-D3(BJ)": 7.24}, "positions_Å": "Hf1 7.92 9.07 7.58; F2 6.44 9.15 6.41; F3 8.01 10.57 8.73; F4 9.55 8.76 6.68; C5 7.58 7.34 8.86; H6 6.64 7.43 9.41; H7 7.55 6.42 8.28; H8 8.38 7.23 9.60"}, {"state": "HfF₄", "formula": "HfF₄", "bonded_neighbours_Å": {"Hf1": "F5 1.89, F2 1.89, F4 1.89, F3 1.89"}, "bader_charges_e": {"Hf1": 2.78, "F5": -0.69}}, {"state": "Al(CH₃)₃", "formula": "AlC₃H₉", "bonded_neighbours_Å": {"Al1": "C2 1.95, C10 1.95, C6 1.95"}, "bader_charges_e": {"Al1": 2.35, "C10": -0.75}}, {"state": "AlF(CH₃)₂", "formula": "AlC₂H₆F", "bonded_neighbours_Å": {"Al1": "F2 1.66, C3 1.94, C7 1.94"}, "bader_charges_e": {"Al1": 2.41, "F2": -0.89, "C7": -0.77}}]}, "run_times": ["r²SCAN+rVV10 relaxation in our DFT code, with the learned potential PET-MAD choosing the steps, 19 runs (99 to 107 atoms): 48 to 323 s each on 16 vCPUs (AMD EPYC, AMD EPYC 9755, Intel Xeon, Intel Xeon 6975P-C).", "r²SCAN+rVV10 single point in our DFT code, with a search for lower electronic states, 19 runs (99 to 107 atoms): 113 to 368 s each on 16 vCPUs (AMD EPYC, AMD EPYC 9755, Intel Xeon).", "search for low forms with the learned potential PET-MAD and D3(BJ), 5 runs (99 to 107 atoms): 1,295 to 4,129 s each on 16 vCPUs (AMD EPYC, Intel Xeon).", "search for low forms with the learned potential PET-MAD and D3(BJ) (104 atoms): 1,740 s on 32 vCPUs (AMD EPYC).", "rev-vdW-DF2 single point in our DFT code, with a search for lower electronic states, 4 runs (99 to 107 atoms): 53 to 151 s each on 16 vCPUs (AMD EPYC, AMD EPYC 9755).", "RPBE single point in our DFT code, with a search for lower electronic states, 4 runs (99 to 107 atoms): 50 to 140 s each on 16 vCPUs (AMD EPYC, AMD EPYC 9755, Intel Xeon).", "HSE06-D3(BJ) single point in our DFT code, with a search for lower electronic states, 2 runs (104 to 107 atoms): 24 to 27 s each on one H100.", "ωB97M-V single point in our DFT code, with a search for lower electronic states, 2 runs (104 to 107 atoms): 55 to 65 s each on one H100.", "search for a molecule's low forms with the learned potential OrbMol-v2, 6 runs (2 to 13 atoms): 12 to 25 s each on 8 vCPUs (AMD EPYC, Intel Xeon).", "r²SCAN+rVV10 relaxation of a molecule in our DFT code, with the learned potential OrbMol-v2 choosing the steps, 6 runs (2 to 13 atoms): 12 to 35 s each on 16 vCPUs (AMD EPYC).", "r²SCAN+rVV10 single point of a molecule in our DFT code, with a search for lower electronic states, 6 runs (2 to 13 atoms): 32 to 143 s each on 8 vCPUs (AMD EPYC).", "rev-vdW-DF2 single point of a molecule in our DFT code, with a search for lower electronic states, 6 runs (2 to 13 atoms): 18 to 39 s each on 8 vCPUs (AMD EPYC).", "RPBE single point of a molecule in our DFT code, with a search for lower electronic states, 6 runs (2 to 13 atoms): 9 to 23 s each on 8 vCPUs (AMD EPYC).", "HSE06-D3(BJ) single point of a molecule in our DFT code, with a search for lower electronic states, 4 runs (2 to 13 atoms): 19 to 41 s each on 8 vCPUs (AMD EPYC).", "ωB97M-V single point of a molecule in our DFT code, with a search for lower electronic states, 2 runs (2 to 5 atoms): 66 to 72 s each on 8 vCPUs (AMD EPYC).", "HSE06-D3(BJ) single point in our DFT code, with a search for lower electronic states, 2 runs (99 atoms): 599 to 848 s each on 16 vCPUs (AMD EPYC, Intel Xeon).", "ωB97M-V single point in our DFT code, with a search for lower electronic states, 2 runs (99 atoms): 1,665 to 1,842 s each on 16 vCPUs (AMD EPYC).", "HSE06-D3(BJ) single point of a molecule in our DFT code, with a search for lower electronic states, 2 runs (5 to 8 atoms): 11 to 14 s each on one H200.", "ωB97M-V single point of a molecule in our DFT code, with a search for lower electronic states, 3 runs (8 to 13 atoms): 19 to 20 s each on one H200.", "ωB97M-V single point of a molecule in our DFT code, with a search for lower electronic states (5 atoms): 17 s on one H100.", "a run of our DFT code that needed more memory, 2 runs (10 to 13 atoms): 31 to 49 s each on 8 vCPUs (AMD EPYC)."]}